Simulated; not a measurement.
{"series": "The resistance of the (1 1 10)[1-10] symmetric tilt boundary in C11b conductors", "what_changes": "the conductor, and with it any crystal structure and the boundary's lowest form, such as which element lies on its plane", "about": "These values are gathered from the members' own records, and the series may have further members that aren't given here. A pair of members is compared in the methods that have both. The methods disagree on it if two put it in opposite orders, each by more than any stated margin, and it's otherwise too close to tell if one is within that margin. Signs are counted likewise. A percentage is null where the mean size is within the margin. Agreement between methods doesn't show that they're right.", "quantities": [{"quantity": "the specific resistance at 300 K, in fΩ m²", "methods_and_checks": [{"for": ["MoSi2 (C11b)"], "about": "Landauer transmission from plane-wave DFT, in r²SCAN, PBEsol and LAK (the meta-GGA of Lebeda, Aschebrock and Kümmel), across one flat, ordered boundary that r²SCAN relaxed from potentials' proposals. The resistance leaves out the perfect crystals' ballistic one. We found no usable measurement of the resistance of a boundary or fault in such a compound. On elemental metals' clean boundaries this method missed its lab check, as in earlier studies, since real polycrystals resisted up to several times as much."}, {"for": ["WSi2 (C11b)"], "about": "Landauer transmission from plane-wave DFT, in r²SCAN, PBEsol, LAK (the meta-GGA of Lebeda, Aschebrock and Kümmel) and PBEsol+SOC (with spin–orbit coupling), across one flat, ordered boundary that r²SCAN relaxed from potentials' proposals. The resistance leaves out the perfect crystals' ballistic one. We found no usable measurement of the resistance of a boundary or fault in such a compound. On elemental metals' clean boundaries this method missed its lab check, as in earlier studies, since real polycrystals resisted up to several times as much."}], "members": [{"member": "MoSi2 (C11b)", "note": "In r²SCAN, PBEsol and LAK: a crystal has few channels. In the transmission's longer slab r²SCAN leaves a force of 0.15 eV/Å on a relaxed atom.", "r²SCAN": 12.2, "PBEsol": 9.94, "LAK": 14.9}, {"member": "WSi2 (C11b)", "note": "In r²SCAN, PBEsol, LAK and PBEsol+SOC: a crystal has few channels. In the transmission's longer slab r²SCAN leaves a force of 0.18 eV/Å on a relaxed atom.", "r²SCAN": 8.83, "PBEsol": 7.75, "LAK": 9.44, "PBEsol+SOC": 7.64}], "agreement": {"margin": 0.02, "all methods": {"on_each_member's_sign": {"agree": 2, "disagree": 0}, "on_each_pair's_order": {"agree": 1, "disagree": 0}}, "PBEsol against r²SCAN": {"on_each_member's_sign": {"agree": 2, "disagree": 0}, "on_each_pair's_order": {"agree": 1, "disagree": 0}, "mean_difference": -1.67, "mean_absolute_difference_as_percent_of_the_mean_size": 15.9, "mean_absolute_difference_in_changes_between_members_as_percent_of_their_mean_size": 35.0}, "LAK against r²SCAN": {"on_each_member's_sign": {"agree": 2, "disagree": 0}, "on_each_pair's_order": {"agree": 1, "disagree": 0}, "mean_difference": 1.66, "mean_absolute_difference_as_percent_of_the_mean_size": 15.7, "mean_absolute_difference_in_changes_between_members_as_percent_of_their_mean_size": 62.0}}}]}